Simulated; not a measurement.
{"formula": "Sc2RhPuO8", "space_group": "Cmmm", "property": "effective masses", "method": {"name": "r²SCAN without spin–orbit coupling or phonons, as the bare bands' conductivity masses, averaged over each edge's carriers at 300 K", "program": "The DFT code and BoltzTraP2 26.3.1"}, "notes": ["A carrier's mass is the harmonic mean over directions.", "The distance to the next band is the least at one k-point, among the states within 0.1 eV of the edge.", "The masses are averaged over magnetic domains.", "The moments are held in their order, which a real crystal may have lost at 300 K. Another order, even of nearly the same energy, can halve or double a heavy mass.", "In reality an actinide's 5f bands are much changed by spin–orbit coupling and by correlation, which are left out, so the figures for any edge that is made of them are only a rough guide.", "The remaining notes are on the crystal's structure and ground state.", "A partly filled 5f shell has several states in r²SCAN, and a calculation can end in one that is up to 0.1 eV per atom above the lowest, with another gap and another ranking of the magnetic orders.", "r²SCAN puts the filled 5f levels of plutonium too high and the empty ones too low, so the real gap may be much wider than r²SCAN's, as it was by 1.5 to 2 eV in our tests of three dioxides.", "r²SCAN can choose the wrong magnetic order, or give one to a crystal that really has none."], "caution": "Some of these results are doubtful; see the notes after them.", "structure": {"cell": {"a": 6.666, "b": 6.865, "c": 6.385}, "sites": [["Sc", "4k", 0, 0, 0.2388], ["Rh", "2b", 0.5, 0, 0], ["Pu", "2c", 0.5, 0, 0.5], ["O", "4g", 0.2079, 0, 0], ["O", "4h", 0.1957, 0, 0.5], ["O", "8n", 0, 0.31, 0.2413]], "relaxed_in": "r²SCAN", "starting_structure": "a calculated one from the Alexandria database"}, "values": {"electron_mass_mₑ": 7.4, "electron_masses_by_direction_mₑ": {"along c": 3.2, "along a": 19, "along b": 23}, "electron_density_of_states_mass_mₑ": 8.8, "effective_density_of_conduction_states_at_300_K_per_cm3": 6.6e+20, "distance_to_the_next_conduction_band_of_its_spin_eV": 0.2, "hole_mass_mₑ": 6.1, "hole_masses_by_direction_mₑ": {"along c": 3.9, "along a": 6.3, "along b": 13}, "hole_density_of_states_mass_mₑ": 6.6, "effective_density_of_valence_states_at_300_K_per_cm3": 4.3e+20, "distance_to_the_next_valence_band_of_its_spin_eV": 0.17}, "ground_state": {"method": "r²SCAN", "program": "dft", "energy_above_hull_meV_per_atom": 94, "magnetic_order": "antiferromagnetic"}, "notes_on_the_results": {"notes": ["The gap of these bands, 0.23 eV, is well under HSE06's, 1.51, but HSE06 can overstate the gaps of such compounds, so either may be the nearer.", "The real crystal may be a metal, without these band edges.", "The magnetic cell is twice as large as the crystal's primitive cell. That folds the bands, so the next band can be the same one, brought from another wavevector.", "The remaining notes are on the crystal's structure and ground state.", "The ground state's moments on plutonium are the spins alone, without the orbital moments that spin–orbit coupling brings. The real moments on plutonium, and their order, may be quite different, or they may vanish.", "In its magnetic order, a distortion shifts atoms by up to 0.01 Å, which is averaged out in the structure that is given.", "The ground state leaves out spin–orbit coupling, which is strong on Rh, and can change or remove the moments, and with them the order and any gap.", "The electrons can settle in several states here, whose bands differ. The runs for r²SCAN's bands were checked against the state that gives the energy, by their energy and their gap on its k-mesh.", "Some of the listed runs for the masses ended in other states, and their levels weren't used. Other starts or solvers were tried until one matched the ground state.", "A further r²SCAN start on the same structure and k-points, with the DFT code's light search for a lower state, ended at the same energy. That search tries few states, and is no full test of this one's stability, so there may be a lower one, with other bands.", "The r²SCAN runs with spin–orbit coupling give no gap here, since they weren't set up from these bands."], "on_the_method": {"known_error": "We have no test on magnets or on bands as narrow as its electrons' and holes', whose masses depend strongly on the functional, and whose real carriers often hop as small polarons."}}, "run_times": {"this_property": ["r²SCAN single point with band energies (24 atoms, 320 k-points, bands at 66 k-points, spin-polarised): 7.8 min on 32 vCPUs (Intel Xeon).", "r²SCAN single point with band energies, 5 runs (24 atoms, 320 k-points, spin-polarised): from 2.2 min (bands at 1 k-point) to 3.8 min (bands at 320 k-points) on 16 vCPUs (Intel Xeon), summing to 15 min.", "BoltzTraP2, band interpolation and Boltzmann transport (24 atoms, 12 bands, 315 irreducible k-points): 6 s on 16 vCPUs (AMD EPYC).", "Together these used 8.2 vCPU-hours."]}}